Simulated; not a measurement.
{"formula": "PdCu3Al4", "space_group": "P4/mmm", "property": "Bader charges", "method": {"name": "r²SCAN, with Bader's analysis of the density", "program": "our DFT code", "known_error": "In our tests on over 100 crystals, our DFT code's and VASP's mean charges of an element differed by 0.01 e in the median, and by about 0.3 e at most, in perchlorates, where our DFT code's match a calculation with all the electrons."}, "notes": ["Sites are numbered by element in the order of the structure's list, and are given only where an element's atoms differ by 0.05 e or more.", "A Bader charge is not an oxidation state: in a salt it's usually smaller, and in an alloy it also counts how the atoms share the space.", "Our own script averages the atoms' charges, and gives any maximum of the density on a bond between two like atoms of a non-metal or metalloid to those atoms.", "Electrons between the atoms, as in an electride, count as an atom's unless the density has a maximum there."], "values": {"mean_charges_e": {"Pd": -1.94, "Cu": -1.44, "Al": 1.57}, "charges_of_unlike_sites_e": {"Al1": 1.65, "Al2": 1.48}, "mean_basin_volumes_Å3": {"Pd": 21.9, "Cu": 17.8, "Al": 7.6}}, "structure": {"cell": {"a": 3.009, "c": 11.695}, "sites": [["Pd", "1a", 0, 0, 0], ["Cu", "1b", 0, 0, 0.5], ["Cu", "2g", 0, 0, 0.2573], ["Al", "2h", 0.5, 0.5, 0.1314], ["Al", "2h", 0.5, 0.5, 0.377]], "relaxed_in": "r²SCAN", "starting_structure": "a calculated one from the Alexandria database"}, "ground_state": {"method": "r²SCAN", "program": "our DFT code", "energy_above_hull_meV_per_atom": 37, "magnetic_order": "none"}, "run_times": {"this_property": ["Our DFT code, r²SCAN single point with Bader charges (8 atoms, 768 k-points): 23 s on 4 vCPUs (AMD EPYC)."]}}